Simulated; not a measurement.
{"formula": "ScTe3", "space_group": "P2_1/m", "property": "plasma frequency and Fermi velocity", "method": {"name": "r²SCAN+rVV10", "program": "The DFT code and BoltzTraP2 26.3.1", "known_error": "In our tests on 28 metals, its plasma frequencies missed the measured ones by 13% in the median and were mostly too high, most of all in the magnets Fe and FeSn, at 1.7 and 2.6 times the measured."}, "notes": ["BoltzTraP2 interpolated the bands from 1809 irreducible k-points. The sums over the Fermi surface are at 300 K, without spin–orbit coupling. The plasma frequency is Drude's, unscreened. All electrons are taken to have one mean free path λ, which isn't calculated. Correlations that make electrons heavier are left out."], "caution": "The crystal's structure or ground state is in some doubt; see the notes after the results.", "values": {"plasma_frequency_eV": 3.2, "rms_fermi_velocity_1e5_m_per_s": 6.39, "resistivity_times_mean_free_path_1e-16_ohm_m2": 31.9, "lowest_plasma_frequency_eV": 0.51, "highest_plasma_frequency_eV": 4.9, "resistivity_times_mean_free_path_along_best_axis_1e-16_ohm_m2": 14.0, "resistivity_times_mean_free_path_along_worst_axis_1e-16_ohm_m2": null}, "structure": {"cell": {"a": 5.986, "b": 3.756, "c": 10.731, "beta": 97.5}, "sites": [["Sc", "2e", 0.2166, 0.25, 0.3465], ["Te", "2e", 0.0683, 0.25, 0.8199], ["Te", "2e", 0.6233, 0.25, 0.8482], ["Te", "2e", 0.7303, 0.25, 0.4445]], "relaxed_in": "r²SCAN+rVV10", "starting_structure": "a calculated one from the Alexandria database"}, "ground_state": {"method": "r²SCAN+rVV10", "program": "dft", "energy_above_hull_meV_per_atom": 99, "magnetic_order": "none"}, "notes_on_the_results": {"notes": ["The plasma frequency is 4.90 eV along b, 2.55 along a and 0.51 normal to the ab plane, with a root mean square of 3.20. On their own k-mesh, these sums have 0.29 states per eV and atom at the Fermi level.", "The resistivity times λ is 14.0 × 10⁻¹⁶ Ω m² along b, 45.7 along a and 1100 normal to the ab plane, with a harmonic mean of 31.9. A product of over 999 isn't given as a value, since it is only rough, and the k-mesh's noise can make it far too low.", "The remaining notes are on the crystal's structure and ground state.", "Another structure of this formula, one built by analogy with a form of LuTe₃, in space group Cmcm, lies 10 meV per atom below the crystal."]}, "run_times": {"this_property": ["r²SCAN+rVV10 single point with band energies, 7 runs (8 atoms, 192 k-points): from 9 s (bands at 100 k-points) to 34 s (bands at 1,809 k-points) on 16 vCPUs (AMD EPYC), summing to 2.0 min.", "BoltzTraP2, band interpolation and Boltzmann transport, 4 runs (8 atoms, 6 bands): from 4 s (100 irreducible k-points) to 15 s (1,809 irreducible k-points) on 4 vCPUs (AMD EPYC), summing to 29 s.", "Together these used 33 vCPU-minutes."]}}